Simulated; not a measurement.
{"formula": "Mo2GaC", "space_group": "P6_3/mmc", "property": "thermal expansion", "method": {"name": "the quasi-harmonic approximation to first order (Grüneisen's relation), by finite displacements in r²SCAN", "program": "The DFT code for the forces and stresses, with our own scripts for the phonons and their sums", "known_error": "In our test of r²SCAN on 24 metals, mostly elements, which left out unsettled results, the mean coefficient near 300 K was typically 10% from the measured one, and nine in ten were within 27%."}, "notes": ["Wavevectors q are in the reciprocal axes of the conventional cell."], "structure": {"cell": {"a": 3.056, "c": 13.09}, "sites": [["Mo", "4f", "1/3", "2/3", 0.5889], ["Ga", "2c", "1/3", "2/3", 0.25], ["C", "2a", 0, 0, 0]], "relaxed_in": "r²SCAN", "starting_structure": "a calculated one from the Materials Project"}, "values": {"mean_linear_expansion_at_300_K_1e-6_per_K": null}, "ground_state": {"method": "r²SCAN", "program": "dft", "energy_above_hull_meV_per_atom": 46, "magnetic_order": "none"}, "notes_on_the_results": {"notes": ["The expansion isn't settled, since its modes vary too much over the zone: a set of wavevectors and a finer one give mean linear coefficients of 8.0 and 7.7 × 10⁻⁶/K, and differ by up to 6.3 along an axis. Also, its modes vary so much over the zone that these wavevectors don't stand for them, to judge by the learned potentials PET-OMAD and PET-MAD, on structures that the potentials relaxed and DFT didn't. The numbers that follow may be far off, and aren't counted as results. The phonons are frozen waves at 4 special wavevectors, in supercells of up to 32 atoms, with the crystal pulled and pushed by up to 0.8%. As a check, a set that samples the zone more coarsely (2 special wavevectors, in supercells of up to 32 atoms) gives a mean coefficient of 8.0 × 10⁻⁶/K and a mean Grüneisen parameter of 1.79, both at 300 K. Along an axis the two sets' coefficients differ by up to 6.3 × 10⁻⁶/K. Both sets were chosen from the lattice alone, since none of the learned potentials could guide the choice.", "At 300 K the mean linear coefficient is 7.7 × 10⁻⁶/K: 7.7 across c and 7.9 along c. The mean coefficient is 4.6 at 100 K, 6.8 at 200 K, 8.2 at 400 K, 8.5 at 500 K, 8.8 at 700 K, 9.0 at 1000 K and 9.2 at 1300 K, and averages 8.6 from 300 to 1000 K. The modes and the stiffness are kept as at 0 K, so above 300 K a real crystal's coefficient usually rises further than these do.", "At 300 K the coefficient is the mean Grüneisen parameter, 1.72, times the heat capacity, 2.68 J/(K cm³), over three times the bulk modulus, 197.7 GPa by Reuss's bound, all at the volume that zero-point motion gives at 0 K. The first two multiply to the thermal pressure coefficient, by which the pressure rises at fixed volume: 4.59 MPa/K. The full quasi-harmonic approximation, which lets the crystal soften as it swells and here, as a simplification, takes each frequency as a straight line in the strain, gives 8.1 × 10⁻⁶/K, which is no surer.", "The lowest third of the modes, at 118 cm⁻¹ on average and with 54% of their kinetic energy on Mo, have a Grüneisen parameter of 1.95, and add 3.3 × 10⁻⁶/K to the mean coefficient. For the middle third (194 cm⁻¹, 71% on Mo) those are 1.78 and 2.9, and for the highest (497 cm⁻¹, 72% on C) 1.28 and 1.4. In the coarser set of wavevectors the parameters differ from these by up to 0.11, and the frequencies by up to 1%. The electrons add 0.1 × 10⁻⁶/K to the mean coefficient. No mode at these wavevectors has a negative Grüneisen parameter.", "If the cell were held, the thermal pressure would grow by 4.48 across c and 5.06 along c, in MPa/K. The compliances that turn that into strain, at the volume of 0 K, are S₁₁ + S₁₂ = 4.57, S₁₃ = −2.54 and S₃₃ = 6.06 per TPa.", "Zero-point motion changes the static crystal's volume by +0.45%, and warming to 300 K by a further +0.46%, which makes 13.36 Å³ per atom. That takes the bulk modulus from the static crystal's 201.7 GPa to 193.7. The heat capacity at 300 K is 21.5 J/(K·mol of atoms) at constant volume, and 21.7 at constant pressure. Of each, 0.4 is the electrons'.", "The calculated modes' frequencies follow, in cm⁻¹ at the volume of 0 K, with each one's Grüneisen parameter under an even pressure in brackets. At A, which stands for 6.2% of the zone: 4 × 49 (1.96), 2 × 73 (2.21), 4 × 114 (2.24), 4 × 178 (0.52), 2 × 206 (1.51), 2 × 269 (1.89), 4 × 574 (0.46), 2 × 600 (1.72). At q = (1/4, 0, 1/2), which stands for 37.5% of the zone: 2 × 82 (1.51), 2 × 94 (2.17), 2 × 134 (2.54), 2 × 140 (1.74), 2 × 158 (2.35), 2 × 181 (0.85), 2 × 193 (1.80), 2 × 234 (2.07), 2 × 257 (1.37), 2 × 560 (0.61), 2 × 561 (1.68), 2 × 635 (1.20). At L, which stands for 18.8% of the zone: 2 × 103 (2.22), 2 × 104 (0.62), 2 × 142 (1.61), 2 × 149 (2.11), 2 × 174 (0.98), 2 × 186 (2.25), 2 × 203 (1.72), 2 × 214 (1.44), 2 × 241 (1.65), 2 × 531 (2.03), 2 × 542 (0.64), 2 × 629 (1.11). At q = (1/4, 1/4, 1/2), which stands for 37.5% of the zone: 2 × 98 (1.16), 2 × 127 (2.41), 2 × 145 (2.39), 2 × 152 (2.24), 2 × 175 (1.99), 2 × 190 (1.91), 2 × 209 (1.62), 2 × 220 (2.39), 2 × 255 (1.12), 2 × 521 (1.83), 2 × 599 (1.10), 2 × 610 (1.05).", "In DFT the crystal has no imaginary mode at the wavevectors that were calculated for these numbers, at the volume that it has at rest. The electrons are smeared by 0.25 eV, which can hide an instability that comes from states near the Fermi level. The crystal is stable throughout the zone in the learned potentials PET-OMAD, PET-MAD and PET-OMat, on structures that the potentials relaxed and DFT didn't. In a metal the axes are much less sure than their mean. Left out are defects, melting and other changes of phase, and any anharmonicity beyond the modes' shift with strain.", "A separate calculation of its harmonic spectrum, by frozen waves, found no imaginary mode at its own wavevectors."]}, "run_times": {"this_property": ["The learned potential PET-OMAD, relaxation, and quasi-harmonic phonons in supercells (8-atom unit cell): 2.8 min on 4 vCPUs (AMD EPYC).", "The learned potential PET-MAD, relaxation, and quasi-harmonic phonons in supercells (8-atom unit cell): 3.1 min on 4 vCPUs (AMD EPYC).", "The learned potential PET-OMat, relaxation, and quasi-harmonic phonons in supercells (8-atom unit cell): 2.9 min on 4 vCPUs (AMD EPYC).", "r²SCAN single point, 7 runs (8 atoms, 1,024 k-points): 9 to 16 s each on 4 vCPUs, summing to 91 s.", "r²SCAN single point, 5 runs (8 atoms, 1,024 k-points): 16 to 17 s each on 4 vCPUs (AMD EPYC), summing to 83 s.", "r²SCAN single point, 84 runs: from 9 s (16 atoms, 140 k-points) to 49 s (32 atoms, 72 k-points) on 16 vCPUs (AMD EPYC), summing to 42 min.", "Together these used 12 vCPU-hours."]}}